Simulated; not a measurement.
{"formula": "Sc4FeAg", "space_group": "C2/c", "property": "relaxed structure and formation energy", "method": {"name": "r²SCAN", "program": "dft", "known_error": "On magnetic metals in our tests, it missed measured formation enthalpies by 0.08 eV per atom and volumes by 2% on average. Its competing phases and elements may have used any of our builds. Put on one zero, their energies agreed within 0.13 meV per atom in nine of ten, but about one magnetic run in fifty ended in another state."}, "notes": ["A learned potential took the relaxation's first steps, and DFT finished it. No distortion of lower symmetry was looked for, except any that an order of spins or orbitals brings, so the crystal may be unstable against one.", "The hull is built from a list of measured and predicted phases of these elements, in the same method. Most of those were relaxed by a learned potential and then loosely by DFT, which in a few left the potential's cell as it was.", "In our tests the cohesive energies of 22 transition metals missed by 0.4 eV per atom on average, and a compound carries its elements' errors in proportion.", "The states at the Fermi level are averaged over about 0.1 eV.", "A label such as Sc1 counts that element's sites, in the structure's order.", "The formation energy is relative to hcp Sc (ferromagnetic in r²SCAN, unlike the real metal; the moments lower that metal by about 40 meV per Sc atom), ferromagnetic bcc Fe and fcc Ag.", "Our list of phases has no other structure of this formula, so none was compared.", "r²SCAN puts the magnetic metals Cr, Fe and Co too low in energy beside many of their compounds, so one that has been made can seem unstable, most of all where that element is among its competing phases. In our tests, the formation energies of CoSb, Co₂P, Zr₂Co, HfCo₂, FeGe, FeSi and Cr₃Si lay about 0.1 to 0.2 eV per atom above measured ones, but those of Pt's alloys with Cr or Fe (CrPt₃, FePt, FePt₃ and Fe₃Pt) lay about as far below.", "r²SCAN can give a metal moments that are too large, or that the real one lacks, and can choose the wrong order."], "values": {"formation_energy_eV_per_atom": -0.069, "energy_above_hull_meV_per_atom": 69, "cohesive_energy_eV_per_atom": 4.01, "band_gap_eV": 0.0, "states_at_fermi_level_per_eV_per_atom": 0.83, "unenhanced_sommerfeld_coefficient_mJ_per_K2_per_mol_of_atoms": 1.95, "density_g_per_cm3": 4.54, "volume_Å3_per_atom": 20.96, "magnetic_order": "antiferromagnetic", "kind_of_order_is_decided_in_this_method": true, "net_moment_μB_per_formula_unit": 0.0, "dimensions_of_bonding": 3, "is_polar": false, "nearest_neighbours_Å": {"Sc–Fe": 2.57, "Sc–Ag": 2.85}, "neighbours": {"Sc1": "2 Fe at 2.57 and 2.61 Å, 2 Ag at 2.85 and 3.13 Å and 8 Sc at 3.13 to 3.44 Å", "Sc2": "2 Fe at 2.72 and 2.79 Å, 3 Ag (1 at 2.94, 1 at 3.06 and 1 at 3.53 Å) and 8 Sc at 3.17 to 3.44 Å", "Fe": "8 Sc at 2.57 to 2.79 Å and 2 Fe at 2.79 Å", "Ag": "10 Sc (8 at 2.85 to 3.13 and 2 at 3.53 Å)"}, "lowest_mixture_of_other_formulas": [{"formula": "Sc2Ag", "space_group": "Fd-3m", "share_of_atoms": 0.5, "formation_energy_eV_per_atom": -0.195, "structure_is_from": "Alexandria"}, {"formula": "ScFe2", "space_group": "Fd-3m", "share_of_atoms": 0.25, "formation_energy_eV_per_atom": -0.164, "structure_is_from": "the Materials Project"}, {"formula": "Sc", "share_of_atoms": 0.25}], "energy_above_that_mixture_meV_per_atom": 69}, "structure": {"cell": {"a": 8.048, "b": 11.717, "c": 5.576, "beta": 106.94}, "sites": [["Sc", "8f", 0.1019, 0.1742, 0.0457], ["Sc", "8f", 0.2169, 0.4204, 0.3914], ["Fe", "4e", 0, 0.0011, 0.25], ["Ag", "4e", 0, 0.6251, 0.25]], "relaxed_in": "r²SCAN", "before_relaxation": {"source": "a calculated one from the Alexandria database", "space_group": "C2/c", "cell": {"a": 8.07, "b": 11.545, "c": 5.622, "beta": 107.41}, "sites": [["Sc", "8f", 0.1024, 0.1679, 0.0469], ["Sc", "8f", 0.2173, 0.4201, 0.3902], ["Fe", "4e", 0, 0.001, 0.25], ["Ag", "4e", 0, 0.6272, 0.25]]}}, "notes_on_the_results": {"notes": ["The relaxed crystal is itself among the listed phases, one from Alexandria."]}, "run_times": {"relaxation_and_ground_state": ["The learned potential PET-OMat, first guess at the structure, which DFT may not use (12 atoms): 11 s on 4 vCPUs (AMD EPYC).", "r²SCAN single point (12 atoms, 36 k-points, spin-polarised): 26 s on 4 vCPUs (AMD EPYC).", "r²SCAN single point, 20 runs: from 10 s (12 atoms, 200 k-points, light settings) to 1.7 min (24 atoms, 96 k-points, spin-polarised, light settings) on 16 vCPUs (AMD EPYC), summing to 16 min.", "r²SCAN relaxation, 3 runs: from 21 s (12 atoms, 160 k-points, 7 steps) to 94 s (24 atoms, 90 k-points, spin-polarised, 5 steps) on 16 vCPUs (AMD EPYC), summing to 2.7 min.", "r²SCAN single point, 3 runs (12 atoms, spin-polarised, light settings): from 29 s (160 k-points) to 56 s (200 k-points) on 16 vCPUs (AMD EPYC), summing to 1.9 min.", "r²SCAN single point with band energies (24 atoms, 198 k-points, bands at 174 k-points, spin-polarised): 2.1 min on 16 vCPUs (AMD EPYC).", "Together these used 6.0 vCPU-hours."]}}